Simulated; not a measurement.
{"film": "amorphous InGaZnO₄ of low density (5.24 g/cm³)", "defect": "an oxygen vacancy", "method": "Plane-wave PAW DFT in VASP 6.6.1, with the potentials In_d, Ga_d_GW, Zn, O and H, at 450 eV, in a periodic amorphous cell of about 72 metal atoms, made self-consistent at the one k-point (¼, ¼, ¼). Each run begins with a rough one in PBEsol, which in a charged cell gives a BRMIX warning, as it starts from neutral atoms. Every run is a single point at a structure that r²SCAN relaxed in our DFT code, in a cell that a learned potential had quenched. A defect's structure is a minimum from a search about one site. It needn't be the lowest there, nor its charge the stable one. The cell has one defect for about 100 O, and a uniform background cancels any charge. Its O are matched to the perfect film's by the least movement, which also names any vacant site, and a distance from the defect is from the nearest of that site and its H. r²SCAN and LAK are meta-GGAs, and HSE06 is a screened hybrid. A shift is a core electron's binding energy, as XPS sees it, less its element's mean in the perfect cell. An initial-state shift has no hole, and is that of the depth of r²SCAN's 1s level, for the metals too. A shift with the hole comes from the cost in total energy of taking an electron from one atom's O 1s, In 3d, Ga 2p or Zn 2p shell and out of the cell, while the valence electrons relax, without spin, and the atoms and the other core electrons are held. That cost less the 1s level's depth is set against its mean over eight O, or two atoms of that metal, drawn at random from the perfect cell, and the difference is added to the initial-state shift. A defect's cell is aligned with the perfect one on the levels of the half of the atoms that lie furthest from the defect. The atoms described are any hydroxyl's O, the nearest metal to any H on metal and, where electrons are trapped, the nearby metal or pair of metals whose spheres gain most s electrons in r²SCAN. Beside an H, those must also match the metals that hold the electrons in our DFT code. If that leaves no O or no metal, the most changed one is added, which is that within 4 Å whose 1s level the defect moves most, up or down. In, Ga and Zn count as bonded to O within 2.65, 2.35 and 2.5 Å, and to H within 2.45, 2.2 and 2.25, and H to O within 1.3.", "film's_making": "The film is modelled by 8 cubic, periodic and stoichiometric cells of 168 atoms, with no surface and no hydrogen of their own. A learned potential cooled each from a melt, at 10 K/ps from 1,900 to 700 K, in a swollen box that it then released, which left it less dense, with wider voids. r²SCAN relaxed the cells to zero pressure, though a cube keeps a shear stress of about 1 GPa, and aged them: it put a vacancy (neutral, and +2) or a proton at each O, or a hydride beside each metal atom, relaxed, undid that and relaxed again, and kept any form that was over 0.04 eV lower with no O–O or metal–metal bond. A wider search can still find lower ones. A sputtered or ALD film isn't made so, and its structure may differ.", "known_errors": "An initial-state shift can have the wrong sign beside a defect: in our first 450 or so defects, r²SCAN's hole added 0.4 to 1.0 eV at a hydroxyl, and took 0.3 to 1.0 eV from a metal with trapped electrons, 0.2 ± 0.1 from a hydride's metal and 0.1 ± 0.2 from an O beside a vacancy. Beside a charged defect that was alone, with no free carriers, the shifts would be roughly 0.2 eV higher for each positive charge and lower for each negative one, which can be 100% of them, and that isn't added. The few drawn atoms leave the zero of the shifts with a hole unsure by about 0.04 eV, or 8% of a shift of 0.5 eV. In five defects' cells, a cutoff of 600 eV or four k-points moved r²SCAN's shifts by at most 0.01 eV, or 2% of their mean size. Between gases, such shifts were within about 5% of those of PySCF with all electrons, though each metal had only two or three gases. No larger cell was tried, and no second code has repeated a film.", "lab_check": "Against hydroxyls' measured O 1s shifts in eight crystalline hydroxides and oxyhydroxides, r²SCAN's were 14% (0.16 eV) off on average, mostly too small, which passes our bar of 25%. LAK's and HSE06's were 12% off. In amorphous InGaZnO₄, ZnGa₂O₄ and ZnAl₂O₄, seven separations of O 1s from a metal's line, less the same in that metal's own oxide, were 92% (0.23 eV) off in r²SCAN, which misses that bar, though the sources themselves scatter by 0.1 to 0.3 eV. The shifts of metal–metal bonds in GaSe and InSe had the right sign and were 33% too small, but are too few for a test. No shift at a vacancy or a hydride was checked.", "series": "XPS shifts: oxygen vacancies in amorphous InGaZnO₄ of low density (5.24 g/cm³)", "cell": {"name": "cell 6, site 94", "atoms_with_no_defect": "In24 Ga24 Zn24 O96", "side_Å": 13.49, "film's_density_g/cm³": 5.24}, "charge": "0", "metals_about_the_vacant_site_in_the_perfect_film": "In2Ga", "atoms_within_4_Å_of_the_defect_or_described_below,_by_their_numbers_in_this_cell,_xyz_in_Å": "the vacant site: 0.00 0.00 0.00; In 6: -1.58 -0.55 0.40; In 14: 1.05 -1.50 0.14; O 157: -1.33 1.55 0.72; Ga 35: 0.47 1.78 1.13; O 163: 1.37 0.12 1.72; O 101: 2.23 -0.57 -1.48; O 102: 2.04 2.00 -0.13; Ga 30: 1.96 1.18 -1.80; O 78: 0.34 1.52 -2.63; O 82: -2.82 0.33 -1.21; O 131: -1.77 -0.65 2.64; O 145: -0.66 -1.41 -3.05; In 12: -1.51 0.43 -3.05; O 137: 0.85 -3.10 -1.33; O 147: -2.26 -2.51 0.90; In 7: 0.04 -0.16 3.59; O 88: 0.00 2.01 2.99; In 17: 1.44 -1.63 -3.03; O 121: 2.85 -2.47 0.72; O 135: 0.38 3.76 0.86; Zn 65: -2.06 2.21 2.49; Zn 70: -3.02 2.32 -1.10", "about_this_form": ["In r²SCAN this form's highest filled level lies 0.3 to 0.7 eV under the conduction edge. "], "atoms": [{"line": "O 1s of atom 88", "is": "the most changed O within 4 Å", "neighbours_(and_how_many_O_each_metal_has)": "Ga at 1.85 Å (4 O), Ga at 1.93 Å (5 O), Zn at 2.12 Å (4 O), In at 2.25 Å (6 O)", "from_the_defect_Å": 3.6, "in_the_perfect_film": "Ga at 1.87 Å (4 O), Ga at 1.88 Å (5 O), In at 2.22 Å (6 O), Zn at 2.37 Å (4 O)", "moved_from_there_Å": 0.54, "initial-state_shift_in_r²SCAN_eV": -0.06, "of_which_the_change_from_the_perfect_film_eV": -0.61, "shift_with_the_hole_eV": {"r²SCAN": -0.03, "LAK": -0.05, "HSE06": -0.04}}, {"line": "In 3d of atom 14", "is": "a metal with a share of the trapped electrons", "neighbours": "O at 2.13, 2.19, 2.21 and 2.29 Å; nearest metal In at 2.81 Å", "from_the_defect_Å": 1.84, "in_the_perfect_film": "O at 2.07, 2.11, 2.15, 2.15 and 2.18 Å; nearest metal Zn at 3.07 Å", "moved_from_there_Å": 0.47, "s_electrons_gained_in_r²SCAN": 0.14, "initial-state_shift_in_r²SCAN_eV": 0.03, "of_which_the_change_from_the_perfect_film_eV": 0.1, "shift_with_the_hole_eV": {"r²SCAN": -0.54, "LAK": -0.56, "HSE06": -0.62}}, {"line": "In 3d of atom 6", "is": "a metal with a share of the trapped electrons", "neighbours": "O at 2.13, 2.14, 2.21 and 2.24 Å; nearest metal In at 2.81 Å", "from_the_defect_Å": 1.72, "in_the_perfect_film": "O at 2.08, 2.11, 2.14, 2.15 and 2.19 Å; nearest metal Ga at 2.97 Å", "moved_from_there_Å": 0.42, "s_electrons_gained_in_r²SCAN": 0.08, "initial-state_shift_in_r²SCAN_eV": -0.07, "of_which_the_change_from_the_perfect_film_eV": -0.21, "shift_with_the_hole_eV": {"r²SCAN": -0.63, "LAK": -0.68, "HSE06": -0.7}}], "other_atoms_within_4_Å": {"columns": "the atom (and its neighbours), its distance from the defect in Å, its initial-state shift in r²SCAN, and the change in that from the perfect film, in eV", "rows": ["O 157 (InGaZn, was InGaZn2) 2.16 -0.47 -0.48", "Ga 35 (5 O) 2.17 0.23 -0.36", "O 163 (In2GaZn, was In2Zn2) 2.20 -0.22 0.02", "O 101 (In2Ga) 2.74 0.16 -0.30", "O 102 (Ga3Zn) 2.86 0.66 -0.22", "Ga 30 (4 O) 2.91 0.13 -0.40", "O 78 (In2Ga, was In3Ga) 3.06 -0.16 -0.47", "O 82 (In2Zn2) 3.08 0.33 -0.12", "O 131 (In2GaZn) 3.24 -0.64 -0.39", "O 145 (In3) 3.42 -0.22 -0.35", "In 12 (5 O) 3.43 0.27 -0.10", "O 137 (In4, was In3) 3.48 -0.65 -0.16", "O 147 (In2Ga) 3.49 -0.63 -0.50", "In 7 (6 O) 3.59 -0.10 -0.14", "In 17 (5 O) 3.73 0.08 -0.25", "O 121 (InGaZn) 3.84 0.43 0.56", "O 135 (Ga3) 3.87 0.11 -0.53", "Zn 65 (4 O) 3.91 -0.45 -0.45", "Zn 70 (4 O) 3.97 0.10 -0.09"]}, "initial-state_shifts_in_r²SCAN_of_the_cell's_95_O": {"mean_change_from_the_perfect_film_of_the_13_within_4_Å_eV": -0.27, "greatest_eV": {"here": 1.06, "at_the_same_sites_in_the_perfect_film": 1.04}, "number_over_+0.8_eV": {"here": 3, "at_the_same_sites_in_the_perfect_film": 4}}, "mean_seconds_for_one_hole_on_16_vCPUs,_with_the_last_two_starting_from_r²SCAN's_orbitals": {"the start in PBEsol": 262, "r²SCAN": 467, "LAK": 540, "HSE06": 2654}, "run_times": ["r²SCAN ground state, with core levels and field gradients, in VASP, 2 runs (167 to 168 atoms): 731 to 827 s each on 16 vCPUs (AMD EPYC).", "single points with a core hole in r²SCAN, then LAK, then HSE06, in VASP, 3 runs (167 atoms): 3,353 to 4,712 s each on 16 vCPUs (Intel Xeon).", "LAK ground state, with core levels and field gradients, in VASP (167 atoms): 1,142 s on 16 vCPUs (Intel Xeon).", "HSE06 ground state, with core levels and field gradients, in VASP (167 atoms): 3,191 s on 16 vCPUs (AMD EPYC)."]}